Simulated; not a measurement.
{"formula": "HfFeRuSi", "space_group": "F-43m", "property": "Pockels effect", "method": {"name": "r²SCAN perturbation theory for χ⁽²⁾, the Raman tensors, the Born charges and the vibrations at Γ, in a clamped cell at 0 K and at low optical frequency", "program": "The DFT code, with our own scripts for combining those by Veithen, Gonze and Ghosez's formula", "known_error": "The error of these figures isn't known, since our tests against measurement counted no such run."}, "notes": ["A direction in square brackets is a lattice vector's.", "The values leave out spin–orbit coupling.", "The remaining notes are on the crystal's structure and ground state.", "r²SCAN puts the magnetic metals Cr, Fe and Co too low in energy beside many of their compounds, so one that has been made can seem unstable, most of all where that element is among its competing phases.", "In an intermetallic compound, boride, carbide or silicide of a transition metal, the gap in r²SCAN can be too wide as well as too narrow."], "caution": "Some of these results are doubtful; see the notes after them.", "values": {"largest_r_pm_per_V": null, "largest_n3r_pm_per_V": null, "largest_n3r_over_the_permittivity_along_the_field_pm_per_V": null}, "structure": {"cell": {"a": 6.019}, "sites": [["Hf", "4a", 0, 0, 0], ["Fe", "4c", 0.25, 0.25, 0.25], ["Ru", "4d", 0.75, 0.75, 0.75], ["Si", "4b", 0.5, 0.5, 0.5]], "relaxed_in": "r²SCAN", "starting_structure": "a calculated one from the Open Quantum Materials Database"}, "ground_state": {"method": "r²SCAN", "program": "dft", "energy_above_hull_meV_per_atom": 198, "magnetic_order": "none"}, "notes_on_the_results": {"notes": ["This run failed a check, so its figures are only in these notes, as calculated, and aren't given as values. In r²SCAN the least direct gap is only 0.63 eV, under our limit of 0.7 eV, below which a response of third order depends strongly on the gap, and may not be converged.", "The electrons' response keeps r²SCAN's own gap, which is about 0.6 eV on its k-mesh, though a mesh can miss the band edges. The cell is clamped, as above its acoustic resonances, so the part that a piezoelectric strain adds is left out.", "r in pm/V, with its electrons' and its ions' parts in brackets, and x, y and z along a, b and c: r₄₁ = −0.40 (−0.31, −0.10), and symmetry gives the rest.", "The largest coefficient for any polarisation of the light and direction of the field is 0.47 pm/V, for light polarised along [111] and a field along [111]. The clamped permittivity along that field is 49.0.", "Of that coefficient, taken as positive, the electrons give +0.35 pm/V and the ions +0.11. The ions' largest parts come from the vibrations at 265 cm⁻¹ (+0.16 pm/V, with its kinetic energy 73% on Si and 21% on Fe) and 272 cm⁻¹ (−0.06 pm/V, with 44% on Fe, 36% on Ru and 19% on Si).", "The electrons' refractive index n at low frequency is 5.026. A field E changes the refractive index n by −n³rE/2.", "The product n³r reaches 59.3 pm/V, for about the same light and field as r.", "The ratio of n³r to the clamped permittivity along the field reaches 1.21 pm/V, for about the same light and field as r."]}, "run_times": {"this_property": ["r²SCAN DFPT Raman tensors and χ⁽²⁾ with their ground state (4 atoms, 6×6×6 k-mesh, 16×16×16 k-mesh for the density and further k-points of its own for the field's response): 78 s on 16 vCPUs (AMD EPYC).", "r²SCAN DFPT Γ-point phonons, permittivity and Born charges with their ground state (4 atoms, 9×9×9 k-mesh, 12×12×12 k-mesh for the density and further k-points of its own for the field's response): 32 s on 4 vCPUs (AMD EPYC).", "Together these used 23 vCPU-minutes."]}}